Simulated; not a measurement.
{"property": "adsorption energy", "adsorbate": "Mn(iPr-amd)2", "adsorbate_name": "bis(N,N'-diisopropylacetamidinato)manganese", "adsorbate_formula": "C16H34MnN4", "surface": "α-cristobalite SiO₂(101) with 4.9 single silanols per nm²", "series": ["Adsorption of compounds of Mn on α-cristobalite SiO₂(101) with 4.9 single silanols per nm², changing the ligands", "Adsorption of the compounds M(iPr-amd)2 on α-cristobalite SiO₂(101) with 4.9 single silanols per nm², changing the central atom M", "Adsorption of Mn(iPr-amd)2 on the metals, nitrides and oxides that meet in selective deposition, changing the surface"], "definition": "The energy of the slab with one adsorbate, less those of the relaxed clean slab and the free adsorbate, so that a negative one means binding. It has no zero-point, thermal or spin–orbit term.", "method": "Plane-wave PAW DFT, with a dipole correction and Gaussian smearing of 0.01 eV, extrapolated to none. r²SCAN+rVV10 relaxed the slabs at a cutoff of 570 eV with the Γ point. rev-vdW-DF2, RPBE-D3, HSE06-D3 and ωB97M-V are self-consistent single points on those structures, at 510 eV (570 for ωB97M-V). D3 is the dftd3 library's, with zero damping for RPBE and Becke–Johnson damping for HSE06. The free adsorbate is in a box, at Γ, relaxed from a conformer that the learned potential OrbMol chose. The DFT code's cutoffs are the middle of a smooth edge, and its single points have its search for lower electronic states. Its runs with the adsorbate are spin-polarised, with the total moment held.", "slab": "The slab was cut from the bulk crystal, with two sheets of tetrahedra. Its lowest layers are held at the bulk's places, and their cut bonds are capped with H. Its top was annealed with the learned potential PET-MAD-S 1.6, and r²SCAN+rVV10 then chose among several forms. Its cell has 64 O, 32 Si and 16 H, and one adsorbate on one side, which is 0.61 per nm².", "search": "The learned potential PET-MAD with D3 and another learned potential proposed poses from 240 starts and 48 further moves. DFT took a few steps in 13 trials, and went on to relax 6. The search was for the whole molecule, and didn't look for its reactions, whose products may lie much lower. Starts were put in contact, so a barrier may lie between the gas and a structure here.", "known_errors": "Against 14 measured energies of small molecules on hydroxylated silica, r²SCAN+rVV10 failed our check. It missed them by 0.51 eV on average (95% of their mean), mostly binding too strongly, and changes between like cases by 0.30 eV (326%). The other methods' errors in the energies were 83% in rev-vdW-DF2, 78% in RPBE-D3, 101% in HSE06-D3 and 93% in ωB97M-V. All but one of those cases set a powder against the best site of a small patch of glass, which has deep hollows and strained Si. They leave out additions across a Si–O bond, by a rule made after the first results. On quartz, the one crystal, r²SCAN+rVV10's error was 5%. None of those adsorbates had Mn. In 76 adsorptions of molecules on silicon and, less often, its oxide and nitride, mostly weak ones, the mean differences from our values corrected to CCSD(T) were 8% (0.05 eV) for r²SCAN+rVV10, 10% for rev-vdW-DF2, 12% for ωB97M-V, 15% for RPBE-D3 and 17% for HSE06-D3. In 70 random cases, two searches that were at least as thorough as this one differed by over 0.05 eV in five (by up to 1.2 eV, or about 50%), and in a sixth only one of them found a minimum with the molecule whole. So a lower structure is missed in a few per cent or more. In 25 cases, 1.3 to 2 times the area moved the energy by 0.02 eV on average (1%), and 0.19 at most. In 27 cases on nine crystalline faces, a slab half as thick again moved it by 0.01 eV on average (1%) and 0.08 at most, but on rutile TiO₂(110) the thickness moved it by up to 0.3 eV (12%).", "adsorption_energy_eV": {"r²SCAN+rVV10": -1.18, "rev-vdW-DF2": -1.02, "RPBE-D3": -1.11, "HSE06-D3": -1.21, "ωB97M-V": -1.2}, "agreement": "The 5 functionals agree on the sign. They span 0.19 eV, or 16% of r²SCAN+rVV10's value.", "lower_product_from_another_start": {"about": "So in r²SCAN+rVV10 the whole adsorbate is at best metastable. The barrier to this wasn't calculated and may be high, and other products may lie lower.", "binding": "It has become C16H36MnN4 (with H2 from the slab, bonded to the surface's O). Within the adsorbate 2 Mn–N bonds opened. Within the slab 2 O–H bonds opened.", "energy_from_the_same_zero_eV": {"r²SCAN+rVV10": -3.39, "rev-vdW-DF2": -3.05, "RPBE-D3": -3.19, "HSE06-D3": -3.42, "ωB97M-V": -3.52}}, "log10_of_the_desorption_rate_per_s": {"about": "Only an estimate, which takes the binding energy for the barrier. Its prefactor of 1e16 per second is assumed, and could be off by two or three powers of ten. Each 0.1 eV of error in the energy is about another, and r²SCAN+rVV10 mostly binds too strongly, so the true rate is probably higher, and may lie outside the range. A reaction may come first.", "150 °C": {"r²SCAN+rVV10": 2, "range_over_the_functionals": [2, 4]}, "300 °C": {"r²SCAN+rVV10": 6, "range_over_the_functionals": [5, 7]}}, "in_r²SCAN+rVV10": {"geometry": {"about": "A bond here is a distance within 0.4 Å of the sum of two covalent radii, or 0.3 Å with H.", "binding": "No atom of it is within bonding distance of the surface. It accepts 1 hydrogen bond.", "hydrogen_bonds_ang": [{"surface O–H···N": 1.63}], "height_of_its_lowest_C_over_the_outermost_O_ang": 0.95, "its_most_changed_bonds_free_and_adsorbed_ang": {"C–N": [[1.331, 1.367], [1.447, 1.469], [1.332, 1.311], [1.447, 1.455]], "Mn–N": [[2.093, 2.118], [2.087, 2.074], [2.093, 2.082], [2.087, 2.092]]}, "largest_move_in_the_slab_but_for_H_ang": {"O": 0.35}, "shortest_distance_to_its_periodic_images_ang": 3.51}, "parts_of_the_energy_eV": {"straining_the_slab": 0.29, "straining_the_adsorbate": 0.15, "between_its_periodic_images_without_the_slab": -0.03, "joining_the_two_in_those_shapes": -1.59}, "rVV10's_term_within_the_whole_eV": -0.66, "bader_charges_e": {"net_on_the_adsorbate's_atoms": 0.11, "at_its_closest_bonds_before_and_after": {"surface H (which had bonds to 1 O)": [0.62, 0.63], "adsorbate N (which had bonds to 2 C and 1 Mn)": [-1.33, -1.28]}}, "dipole_of_the_free_adsorbate_debye": 0.09, "shift_of_the_vacuum_level_on_adsorption_eV": -0.59, "moments_muB": {"free_adsorbate": 5.0, "clean_slab": 0.0, "slab_with_the_adsorbate": 5.0, "of_which_on_the_adsorbate_by_hirshfeld": 4.93}, "structure": {"about": "In Å, from the slab's nearest atom, with z along the outward normal.", "cell_ang": [[12.857, 0.0, 0.0], [-2.052, 12.692, 0.0], [0.0, 0.0, 32.0]], "adsorbate": ["Mn 0.30 1.38 2.64", "C 2.02 -2.04 2.51", "C 1.04 -1.60 1.41", "C -0.35 -2.13 1.74", "N 0.96 -0.14 1.31", "C 2.06 0.61 1.00", "C 3.14 0.11 0.10", "N 2.00 1.82 1.51", "C 2.95 2.87 1.19", "C 2.25 4.21 1.36", "C 4.18 2.79 2.10", "H 3.03 -1.68 2.32", "H 1.69 -1.64 3.47", "H 2.06 -3.12 2.58", "H 1.38 -2.03 0.46", "H -1.09 -1.80 1.00", "H -0.66 -1.76 2.72", "H -0.36 -3.22 1.76", "H 4.04 0.72 0.15", "H 2.78 0.13 -0.93", "H 3.40 -0.93 0.32", "H 3.28 2.78 0.15", "H 1.89 4.31 2.39", "H 1.39 4.29 0.69", "H 2.93 5.04 1.16", "H 4.88 3.59 1.88", "H 4.70 1.84 1.98", "H 3.87 2.88 3.15", "C -3.74 2.23 2.20", "C -2.55 3.14 2.52", "C -2.04 3.84 1.27", "N -1.46 2.38 3.09", "C -1.34 2.08 4.38", "C -2.31 2.50 5.45", "N -0.23 1.39 4.65", "C 0.09 0.89 5.97", "C -0.45 -0.53 6.16", "C 1.61 0.90 6.13", "H -4.10 1.73 3.09", "H -4.56 2.80 1.76", "H -3.43 1.46 1.49", "H -2.89 3.92 3.22", "H -1.20 4.50 1.51", "H -1.68 3.10 0.54", "H -2.82 4.44 0.79", "H -1.84 3.21 6.13", "H -3.20 2.97 5.02", "H -2.63 1.64 6.04", "H -0.34 1.54 6.74", "H -0.22 -0.91 7.16", "H -1.54 -0.55 6.03", "H -0.01 -1.20 5.42", "H 2.00 1.92 6.03", "H 2.07 0.28 5.36", "H 1.90 0.51 7.11"], "nearest_atoms_of_the_slab": ["H 0.00 0.00 0.00", "H -0.52 -2.65 -1.00", "H -4.00 2.39 -0.56", "H 2.26 6.18 -0.85", "O 5.32 2.92 -1.24", "O 3.35 -3.22 -0.81", "O -0.61 -0.05 -0.83", "O 2.10 -1.71 -2.63", "O -4.50 3.14 -0.89", "O 1.38 6.13 -1.24", "O 0.98 1.67 -2.18", "O 3.48 1.87 -2.89", "O -0.32 -3.58 -1.17", "O 4.70 -1.51 -2.23", "H 2.95 -4.09 -0.76", "H 5.03 5.31 -0.79", "O 4.74 6.23 -0.88", "H -2.94 -0.33 -0.86", "O -2.79 4.79 -2.21", "Si 3.45 -2.54 -2.28", "H 6.24 2.90 -0.94", "O -3.85 -0.34 -1.18", "Si 2.00 2.47 -3.14", "O 2.10 4.03 -2.73", "Si 5.04 2.22 -2.69", "Si -0.30 0.66 -2.23", "Si -4.07 3.82 -2.31", "O 5.85 0.83 -2.79"]}}, "orbital_levels_from_the_vacuum_eV": {"about": "A thin slab's edges differ from a thick crystal's, and may be those of either face. An empty level within 1.2 eV of the vacuum is left out.", "r²SCAN+rVV10": {"clean_slab_over_the_whole_zone": {"highest_filled": -8.31, "lowest_empty": -1.59}, "free_adsorbate": {"highest_filled": -4.24}, "with_the_adsorbate_on_the_mesh": {"highest_filled": -4.32, "lowest_empty": -1.22, "shares_of_those_on_the_adsorbate": [0.98, 0.78]}}, "HSE06": {"clean_slab_over_the_whole_zone": {"highest_filled": -9.17, "lowest_empty": -1.4}, "free_adsorbate": {"highest_filled": -4.9}, "with_the_adsorbate_on_the_mesh": {"highest_filled": -5.02, "shares_of_those_on_the_adsorbate": [1.0]}}}, "runs_below": "They are those on the slab with its adsorbate, and any that ran out of memory. The references' had like inputs, and are left out with their warnings. The first steps were stopped after six on purpose, which the DFT code can call a failure.", "run_times": ["relaxations with a learned potential, and not DFT (167 atoms): 92 s on one shared H100.", "search for poses with the learned potential PET-MAD-S 1.6.0 and D3 (167 atoms): 3,876 s on 16 vCPUs (AMD EPYC).", "r²SCAN+rVV10 first steps from several poses in the DFT code, 3 runs (167 atoms): 644 to 1,289 s each on 8 vCPUs (AMD EPYC, Intel Xeon).", "run in the DFT code that needed more memory, 9 runs: 69 to 1,913 s each on 8 vCPUs (AMD EPYC).", "r²SCAN+rVV10 relaxation, 5 runs (167 atoms): 220 to 588 s each on 16 vCPUs (AMD EPYC, Intel Xeon).", "r²SCAN+rVV10 relaxation (167 atoms): 94 s on 8 vCPUs (AMD EPYC).", "r²SCAN+rVV10 first steps from several poses in the DFT code (167 atoms): 369 s on 16 vCPUs (AMD EPYC).", "r²SCAN+rVV10 single point, 3 runs (167 atoms): 123 to 339 s each on 16 vCPUs (AMD EPYC).", "rev-vdW-DF2 and RPBE single points, 2 runs (167 atoms): 304 to 324 s each on 8 vCPUs (AMD EPYC).", "HSE06 single point, 2 runs (167 atoms): 32 to 33 s each on one H200.", "ωB97M-V single point, 2 runs (167 atoms): 47 to 57 s each on one H200."]}